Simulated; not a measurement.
{"formula": "TlY(SeO4)2", "space_group": "C2/m", "property": "effective masses", "method": {"name": "r²SCAN without spin–orbit coupling or phonons, as the bare bands' conductivity masses, averaged over each edge's carriers at 300 K", "program": "The DFT code and BoltzTraP2 26.3.1", "known_error": "We have no test on bands as narrow as its holes', whose masses depend strongly on the functional, and whose real carriers often hop as small polarons, while in our tests the electrons' masses of 12 semiconductors were 8% off HSE06's."}, "notes": ["A carrier's mass is the harmonic mean over directions.", "The distance to the next band is the least at one k-point, among the states within 0.1 eV of the edge.", "Spin–orbit coupling on its heavy atoms can change the masses markedly.", "Coordinates of k are in the reciprocal axes of the conventional cell.", "The remaining notes are on the crystal's structure and ground state.", "The gap in r²SCAN is typically 20 to 30% too narrow, by our tests."], "structure": {"cell": {"a": 9.006, "b": 5.752, "c": 8.436, "beta": 93.39}, "sites": [["Tl", "2a", 0, 0, 0], ["Y", "2c", 0, 0, 0.5], ["Se", "4i", 0.3702, 0, 0.7185], ["O", "4i", 0.2402, 0, 0.5728], ["O", "4i", 0.3078, 0, 0.894], ["O", "8j", 0.0254, 0.2676, 0.307]], "relaxed_in": "r²SCAN", "starting_structure": "a calculated one from the Alexandria database"}, "values": {"electron_mass_mₑ": 0.89, "electron_masses_by_direction_mₑ": {"along b": 0.6, "at 13° from [10−1]": 0.91, "at 17° from [101]": 1.7}, "electron_density_of_states_mass_mₑ": 0.94, "effective_density_of_conduction_states_at_300_K_per_cm3": 2.3e+19, "conduction_bottom_at": "zone-boundary point k = (1, 0, −0.5)", "distance_to_the_next_conduction_band_eV": 0.89, "hole_mass_mₑ": 3.2, "hole_masses_by_direction_mₑ": {"at 20° from [10−1]": 2.1, "along b": 3.3, "at 16° from [101]": 6.7}, "hole_density_of_states_mass_mₑ": 4.4, "effective_density_of_valence_states_at_300_K_per_cm3": 2.3e+20, "valence_top_at": "zone-boundary point k = (0.5, 0.5, −0.5)", "distance_to_the_next_valence_band_eV": 0.31}, "ground_state": {"method": "r²SCAN", "program": "dft", "energy_above_hull_meV_per_atom": 0, "magnetic_order": "none"}, "run_times": {"this_property": ["r²SCAN single point with band energies, 5 runs (12 atoms, 48 k-points): from 6 s (bands at 78 k-points) to 19 s (bands at 300 k-points) on 16 vCPUs, summing to 59 s.", "BoltzTraP2, band interpolation and Boltzmann transport (12 atoms, 5 bands, 594 irreducible k-points): 5 s on 4 vCPUs (AMD EPYC).", "Together these used 16 vCPU-minutes."]}}